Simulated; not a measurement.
{"series": "Reduction of Cu(II) with only water's ligands, at a net charge of q, to Cu(I), with a proton for each electron", "what_changes": "the net charge q, by protons", "about": "These values are gathered from the members' own records, and the series may have further members that aren't given here. A pair of members is compared in the methods that have both. The methods disagree on it if two put it in opposite orders, each by more than any stated margin, and it's otherwise too close to tell if one is within that margin. Signs are counted likewise. A percentage is null where the mean size is within the margin. Agreement between methods doesn't show that they're right.", "quantities": [{"quantity": "standard potential against the hydrogen electrode, in V, with 12 outer waters", "methods_and_checks": ["Single points in def2-TZVPD and SMD water, with any CCSD(T) in a local approximation (DLPNO) and near its basis limit, on B3LYP-D4's structures and vibrations of the lowest forms that a learned potential proposed, at 25 °C. Any CCSD(T) has ωB97M-V's outer waters. All methods share their arrangements, which scatter by about 6 kJ/mol a solute, so small differences between members may be chance. Against 76 potentials that were measured, or follow from measured constants, ωB97M-V's values with 12 outer waters were 0.20 V off on average (34% of their mean size), with a mean error of +0.12. The other methods' average misses were: PBE0-D3(BJ) 0.19, r²SCAN-D4 0.31, CCSD(T) 0.08 (on 12). Between like-charged cases that differ only in the ion or the ligand, the 104 changes were off by 35% of their measured mean size, and 96% of the 83 of 0.2 V or more had the right sign. Within one oxidation state, the 46 changes were off by 14% of their measured mean size, and 100% of the 35 of 0.2 V or more had the right sign. The check of ωB97M-V, whose marks were 0.3 V, 50% and 85%, was passed."], "members": [{"member": "q = +1", "note": "[Cu(OH)(H₂O)₅]⁺ + H⁺ + e⁻ ⇌ [Cu(H₂O)₄]⁺ + 2 H₂O.", "ωB97M-V": 0.53, "PBE0-D3(BJ)": 0.55, "r²SCAN-D4": 0.18}, {"member": "q = 0", "note": "[Cu(OH)₂(H₂O)₃] + H⁺ + e⁻ ⇌ [Cu(OH)(H₂O)] + 3 H₂O.", "ωB97M-V": 0.56, "PBE0-D3(BJ)": 0.66, "r²SCAN-D4": 0.33}, {"member": "q = −1", "note": "[Cu(OH)₃(H₂O)₂]⁻ + H⁺ + e⁻ ⇌ [Cu(OH)₂]⁻ + 3 H₂O.", "ωB97M-V": 0.55, "PBE0-D3(BJ)": 0.59, "r²SCAN-D4": 0.26}], "agreement": {"margin": 0.05, "all methods": {"on_each_member's_sign": {"agree": 3, "disagree": 0}, "on_each_pair's_order": {"agree": 0, "disagree": 0, "too_close_to_tell": 3}}, "PBE0-D3(BJ) against ωB97M-V": {"on_each_member's_sign": {"agree": 3, "disagree": 0}, "on_each_pair's_order": {"agree": 0, "disagree": 0, "too_close_to_tell": 3}, "mean_difference": 0.0533, "mean_absolute_difference_as_percent_of_the_mean_size": 9.8, "mean_absolute_difference_in_changes_between_members_as_percent_of_their_mean_size": null}, "r²SCAN-D4 against ωB97M-V": {"on_each_member's_sign": {"agree": 3, "disagree": 0}, "on_each_pair's_order": {"agree": 0, "disagree": 0, "too_close_to_tell": 3}, "mean_difference": -0.29, "mean_absolute_difference_as_percent_of_the_mean_size": 53.0, "mean_absolute_difference_in_changes_between_members_as_percent_of_their_mean_size": null}}}, {"quantity": "standard potential against the hydrogen electrode, in V, with no outer waters", "methods_and_checks": ["Single points in def2-TZVPD and SMD water, with any CCSD(T) in a local approximation (DLPNO) and near its basis limit, on B3LYP-D4's structures and vibrations of the lowest forms that a learned potential proposed, at 25 °C. Each species' form was chosen by ωB97M-V, allowing for outer waters, and so needn't be its lowest without them, or in another method. Against 76 potentials that were measured, or follow from measured constants, ωB97M-V's values with no outer waters were 0.47 V off on average (83% of their mean size), with a mean error of +0.43. The other methods' average misses were: PBE0-D3(BJ) 0.36, r²SCAN-D4 0.27, LC-ωPBE-D3(BJ) 0.44, CCSD(T) 0.29 (on 12). Between like-charged cases that differ only in the ion or the ligand, the 104 changes were off by 29% of their measured mean size, and 99% of the 83 of 0.2 V or more had the right sign. Within one oxidation state, the 46 changes were off by 18% of their measured mean size, and 100% of the 35 of 0.2 V or more had the right sign. The check of ωB97M-V, whose marks were 0.3 V, 50% and 85%, was missed."], "members": [{"member": "q = +1", "note": "[Cu(OH)(H₂O)₅]⁺ + H⁺ + e⁻ ⇌ [Cu(H₂O)₄]⁺ + 2 H₂O.", "ωB97M-V": 0.93, "PBE0-D3(BJ)": 0.89, "r²SCAN-D4": 0.5, "LC-ωPBE-D3(BJ)": 1.13}, {"member": "q = 0", "note": "[Cu(OH)₂(H₂O)₃] + H⁺ + e⁻ ⇌ [Cu(OH)(H₂O)] + 3 H₂O.", "ωB97M-V": 1.02, "PBE0-D3(BJ)": 1.01, "r²SCAN-D4": 0.68, "LC-ωPBE-D3(BJ)": 1.25}, {"member": "q = −1", "note": "[Cu(OH)₃(H₂O)]⁻ + H⁺ + e⁻ ⇌ [Cu(OH)₂]⁻ + 2 H₂O.", "ωB97M-V": 1.08, "PBE0-D3(BJ)": 1.05, "r²SCAN-D4": 0.77, "LC-ωPBE-D3(BJ)": 1.26}], "agreement": {"margin": 0.05, "all methods": {"on_each_member's_sign": {"agree": 3, "disagree": 0}, "on_each_pair's_order": {"agree": 2, "disagree": 0, "too_close_to_tell": 1}}, "PBE0-D3(BJ) against ωB97M-V": {"on_each_member's_sign": {"agree": 3, "disagree": 0}, "on_each_pair's_order": {"agree": 2, "disagree": 0, "too_close_to_tell": 1}, "mean_difference": -0.0267, "mean_absolute_difference_as_percent_of_the_mean_size": 2.6, "mean_absolute_difference_in_changes_between_members_as_percent_of_their_mean_size": 20.0}, "r²SCAN-D4 against ωB97M-V": {"on_each_member's_sign": {"agree": 3, "disagree": 0}, "on_each_pair's_order": {"agree": 3, "disagree": 0}, "mean_difference": -0.36, "mean_absolute_difference_as_percent_of_the_mean_size": 35.6, "mean_absolute_difference_in_changes_between_members_as_percent_of_their_mean_size": 80.0}, "LC-ωPBE-D3(BJ) against ωB97M-V": {"on_each_member's_sign": {"agree": 3, "disagree": 0}, "on_each_pair's_order": {"agree": 2, "disagree": 0, "too_close_to_tell": 1}, "mean_difference": 0.203, "mean_absolute_difference_as_percent_of_the_mean_size": 20.1, "mean_absolute_difference_in_changes_between_members_as_percent_of_their_mean_size": 33.3}}}]}